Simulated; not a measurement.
{"formula": "ZrAgAuZn", "space_group": "F-43m", "property": "orbital make-up of the electronic states", "method": {"name": "r²SCAN, with Löwdin's projections of the states", "program": "our DFT code", "known_error": "In our tests on 61 crystals, our DFT code and VASP agreed within 0.05 eV on a centre and 1 point on a share nine times in ten, but another choice of orbitals often changes a share by 10 to 60% of itself, and typically moves a centre by 0.1 eV, or by 0.3 for an early metal's d and 0.7 for a metal's p."}, "notes": ["Our DFT code projects the states on free atoms' orbitals, made orthogonal by Löwdin's method, and our own script averages over energy, so counts and shares are approximate.", "A shell's centre is the mean energy of the middle 80% of its filled states, over all its element's atoms, and its marks are the means around their 10% and 90% points. Its count includes its share of the bonds, so a formally empty shell has one too.", "In our tests against measurement (in arXiv:1505.05245 and arXiv:2007.11150), r²SCAN put the d states of Zn and Cd 1.6 to 3.2 eV too high.", "Energies are from the Fermi level, and states are counted down to −12 eV, or −17 for Zr 4d and Zn 3d. A shell may have gaps between its marks, so its centre is a mean and needn't be a level. Weight in a distant band can pull a mark far out, and the centre too.", "Densities of states are of both spins, and are converged to about 5%, except beside narrow peaks and in dips. Those at the Fermi level are averaged over about 0.1 eV, so beside a steep edge they take in its tail.", "The rest of the states lies in shells that aren't named, such as most elements' outer s, or in no orbital, as between the atoms. Most metals' empty p shells aren't projected on, so their neighbours' counts and shares take in part of that weight.", "These states are calculated without spin–orbit coupling, which would split Au 5d."], "values": {"filled_shells": {"Zr 4d": {"electrons_per_atom": 3.5, "centre_eV": -2.39, "lower_mark_eV": -6.2, "upper_mark_eV": -0.3}, "Ag 4d": {"electrons_per_atom": 9.8, "centre_eV": -5.36, "lower_mark_eV": -6.4, "upper_mark_eV": -4.2}, "Au 5d": {"electrons_per_atom": 9.6, "centre_eV": -5.18, "lower_mark_eV": -6.4, "upper_mark_eV": -4.0}, "Zn 3d": {"electrons_per_atom": 10.0, "centre_eV": -7.39, "lower_mark_eV": -7.5, "upper_mark_eV": -6.6}}, "states_at_the_fermi_level_per_eV_per_atom": 0.34, "mean_states_per_eV_per_atom_in_ranges_from_the_fermi_level": {"−1.5 to 0 eV": 0.51, "−0.3 to 0 eV": 0.48, "0 to 0.3 eV": 0.27, "0 to 1.5 eV": 0.34}, "shares_at_the_fermi_level_percent": {"Zr 4d": 63, "Au 5d": 5, "Ag 4d": 5, "the rest": 26}, "states_at_the_fermi_level_per_eV_per_atom_of_its_element": {"Zr 4d": 0.86, "Ag 4d": 0.067, "Au 5d": 0.072, "Zn 3d": 0.006}}, "structure": {"cell": {"a": 6.559}, "sites": [["Zr", "4a", 0, 0, 0], ["Ag", "4c", 0.25, 0.25, 0.25], ["Au", "4d", 0.75, 0.75, 0.75], ["Zn", "4b", 0.5, 0.5, 0.5]], "relaxed_in": "r²SCAN", "starting_structure": "a calculated one from the Alexandria database"}, "ground_state": {"method": "r²SCAN", "program": "our DFT code", "energy_above_hull_meV_per_atom": 82, "magnetic_order": "none"}, "notes_on_the_results": {"notes": ["Within 1.5 eV of the Fermi level the density of states, per eV and atom and averaged over about 0.1 eV, is highest (0.74) at the upper end of that range. Within 1.5 eV of the Fermi level it is lowest (0.20) at +0.40 eV."]}, "run_times": {"this_property": ["Our DFT code, r²SCAN single point with density of states (4 atoms, 9×9×9 k-mesh, 17×17×17 k-mesh for the density of states): 25 s on 4 vCPUs (Intel Xeon)."]}}